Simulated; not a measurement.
{"formula": "CsBaErO3", "space_group": "Cmcm", "property": "relaxed structure and formation energy", "method": {"name": "r²SCAN", "program": "our DFT code", "known_error": "On compounds of trivalent lanthanides with 4f in the core in our tests, it missed measured volumes by 1.5% and five formation enthalpies by 0.1 eV per atom on average. Its competing phases and elements may have used any of our builds. Put on one zero, their energies agreed within 0.13 meV per atom in nine of ten, but about one magnetic run in fifty ended in another state."}, "notes": ["A learned potential took the relaxation's first steps, and DFT finished it. No distortion of lower symmetry was looked for, except any that an order of spins or orbitals brings, so the crystal may be unstable against one.", "The hull is built from a list of measured and predicted phases of these elements, in the same method. Most of those were relaxed by a learned potential and then loosely by DFT, which in a few left the potential's cell as it was.", "A label such as O1 counts that element's sites, in the structure's order.", "The formation energy is relative to bcc Cs, bcc Ba, hcp Er (taken without spin, though weak 5d moments would lower that metal by about 20 meV per atom in r²SCAN with 4f frozen) and O₂ molecules.", "Our list of phases has no other structure of this formula, so none was compared.", "Er is calculated as trivalent, with its 4f electrons held in the core, so their moment and levels are left out. Its PAW file is pslibrary's, regenerated with an added f projector that was set by agreement with VASP.", "Holding 4f in the core leaves false steps in formation energy from one lanthanide to the next. In our tests against measurement, and relative to La₂O₃, the sesquioxides in plain r²SCAN are bound too weakly by 0.4 eV for each Pr, 0.25 for Nd and 0.1 for Sm, and too strongly by up to 0.1 for Tb to Er and 0.2 for Tm. Gd's and Lu's, with 4f in the valence, are 0.15 and 0.2 too weak on that scale. The steps are smaller in alloys. The energy above the hull mostly cancels these steps. A frozen 4f shell overstates the lanthanides' contraction. In our r²SCAN tests against measured cells, insulators' volumes were typically 2% too large with Pr or Nd and 1 to 2% too small with Dy to Tm, against 0.5% too large with Y, La or Lu.", "The gap in r²SCAN is usually too narrow, but the 4f levels that are left out, above all Pr's and Tb's, can really lie inside a wide gap, and make the real one narrower still."], "structure": {"cell": {"a": 6.441, "b": 12.931, "c": 6.24}, "sites": [["Cs", "4c", 0, 0.2482, 0.25], ["Ba", "4c", 0, 0.5857, 0.25], ["Er", "4c", 0, 0.944, 0.25], ["O", "4c", 0, 0.7825, 0.25], ["O", "8e", 0.2221, 0, 0]], "relaxed_in": "r²SCAN", "before_relaxation": {"source": "a calculated one from the Alexandria database", "space_group": "Cmcm", "cell": {"a": 6.512, "b": 13.118, "c": 6.304}, "sites": [["Cs", "4c", 0, 0.2472, 0.25], ["Ba", "4c", 0, 0.585, 0.25], ["Er", "4c", 0, 0.9437, 0.25], ["O", "4c", 0, 0.783, 0.25], ["O", "8e", 0.2214, 0, 0]]}}, "values": {"formation_energy_eV_per_atom": -2.903, "energy_above_hull_meV_per_atom": 0, "band_gap_eV": 3.62, "gap_is_direct": true, "least_direct_gap_eV": 3.62, "density_g_per_cm3": 6.2, "volume_Å3_per_atom": 21.66, "magnetic_order_without_4f_moments": "none", "dimensions_of_bonding": 3, "is_polar": false, "nearest_neighbours_Å": {"Er–O": 2.09, "Ba–O": 2.55, "Cs–O": 3.15}, "neighbours": {"Cs": "8 O (2 at 3.15, 2 at 3.25 and 4 at 3.84 Å) and 4 Ba (2 at 3.79 and 2 at 3.85 Å) [4 more O at 4.03 Å]", "Ba": "5 O (1 at 2.55 and 4 at 2.62 Å) [distorted BaO₅ square pyramid]", "Er": "5 O (1 at 2.09 and 4 at 2.24 Å) [ErO₅ square pyramid]", "O1": "1 Er at 2.09 Å, 1 Ba at 2.55 Å and 4 Cs (2 at 3.15 and 2 at 3.25 Å)", "O2": "2 Er at 2.24 Å (100° apart), 2 Ba at 2.62 Å and 2 Cs at 3.84 Å"}, "shortest_distances_of_other_pairs_Å": {"Er–Er": 3.44, "Ba–Er": 3.71, "Ba–Ba": 3.83, "Cs–Er": 3.93}, "lowest_mixture_of_other_formulas": [{"formula": "CsErO2", "space_group": "P6_3/mmc", "share_of_atoms": 0.667, "formation_energy_eV_per_atom": -2.937, "structure_is_from": "the Materials Project"}, {"formula": "BaO", "space_group": "Fm-3m", "share_of_atoms": 0.333, "formation_energy_eV_per_atom": -2.759, "structure_is_from": "the Materials Project"}], "energy_above_that_mixture_meV_per_atom": -25}, "notes_on_the_results": {"notes": ["Through its 5 O, Ba shares edges with 2 Ba and 2 Er, and corners with 5 Er. Through its 5 O, Er shares edges with 2 Ba and 2 Er, and corners with 5 Ba. That count leaves out Cs.", "The relaxed crystal is itself among the listed phases, one from Alexandria.", "No moments survive from a start with parallel spins.", "The band gap is direct, at Γ."]}, "run_times": {"relaxation_and_ground_state": ["The learned potential PET-OMat, first guess at the structure, which DFT may not use (12 atoms): 10 s on 4 vCPUs (AMD EPYC).", "Our DFT code, r²SCAN single point, 2 runs (12 atoms): 13 s (36 k-points, spin-polarised) and 16 s (144 k-points) on 4 vCPUs (Intel Xeon).", "Our DFT code, r²SCAN relaxation (12 atoms, 36 k-points, 5 steps): 26 s on 4 vCPUs (Intel Xeon).", "Our DFT code, r²SCAN single point with band energies, 2 runs (12 atoms, 36 k-points): 9 s (bands at 8 k-points) and 18 s (bands at 63 k-points) on 4 vCPUs (Intel Xeon).", "Together these used 6.1 vCPU-minutes."]}}